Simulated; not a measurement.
{"material": "Hf₂Pd on H-terminated diamond(110)", "family": "contacts to diamond", "design": {"semiconductor": "diamond", "face": "(110)", "contact": "Hf2Pd", "termination": "H"}, "name": "Hf₂Pd on H-terminated diamond(110)", "semiconductor": "diamond", "semiconductor_face": "(110)", "contact": "Hf2Pd", "contact_structure": "relaxed from COD 1522586", "contact_space_group": "I4/mmm", "spin": "none, so any magnetic order is left out", "terminating_element": "H", "segregated_element": null, "method": "Periodic cells of alternating semiconductor and contact, each with two interfaces and its own orientation of the contact, which takes the strain. The learned potential PET-MAD chose each cell's endings and arrangement. Our DFT code then relaxed all but the semiconductor's middle in r²SCAN (PAW, 480 eV). A barrier joins r²SCAN's Fermi level to the bulk's HSE06 band edges through the electrostatic potential in that middle, with spin–orbit coupling in the valence edge. It and the interface energy are means of the cell's two interfaces. The interface energy is against the bulk semiconductor and the strained contact, whose strain energy is the learned potential's, at the chemical potentials given, which are in the middle of any range that is left free, and against the pure element for any added atoms. That with no reservoir has each cell at the potentials that favour it least, of those that the two crystals allow. A relaxation has settled once its forces are under 0.12 eV/Å and the next step promises under 0.03 eV, or once they are under 0.35 eV/Å and two steps have gained under 0.03 eV.", "check_against_measurements": {"summary": "This method failed its comparison with measurements on such contacts. Against published hole barriers of 38 contacts on bare or terminated diamond, it was 0.62 eV off (root mean square), and 0.31 eV too high on average. The difference between two contacts or terminations was 0.66 eV off, which ties with the 0.67 eV of predicting none. Compounds and interface energies are unchecked. That comparison came before terminated faces were made to keep their order, and a rerun of most of those cases was no better. The calculated gap is 5.30 eV, against a measured 5.47 (as quoted by Baumann and Nemanich, Journal of Applied Physics 83, 2072, 1998). So these values are this method's, and aren't known to be a real contact's.", "properties": {}}, "notes": ["with one cell, the barrier is that of the arrangement found, and another search could give a different one", "every interface is clean and at 0 K; the search lets the outer 3 to 4 Å of each crystal mix, which for a reactive metal can take up most or all of the contact, as that may be only 11 Å thick", "the search is short and can miss the lowest arrangement, and the barriers have no image lowering or band bending", "the k-mesh is shifted to leave out the zone's centre, so states at a band's very edge aren't sampled; a negative barrier means that the Fermi level lies in the band, and its size is rough", "VASP supplied the band edges' small steps from the k-mesh to the true extrema, and the spin–orbit shift", "each face has one terminating atom for each of its outer atoms, and the search favoured arrangements that keep that layer on it under the contact"], "caution": "Some of these results are doubtful; see the notes after them.", "electron_barrier_eV": 4.8, "hole_barrier_eV": 0.49, "hse06_band_gap_eV": 5.3, "interface_energy_J_per_m2": 0.39, "interface_energy_with_no_reservoir_J_per_m2": 0.96, "values_are": "means over the cells", "cells_without_a_result": 0, "barrier_standard_error_eV": 0.14, "barrier_standard_error_is": "from the 0.14 eV by which such a contact's cells usually scatter", "chemical_potentials_against_the_elements_eV": {"C": 0.0, "Hf": -0.39, "Pd": -0.78}, "cells": [{"contact_face": "(001)", "contact_strains_percent": [3.3, -2.6], "area_angstrom2": 53.8, "formula": "C192H24Hf30Pd20", "electron_barrier_eV": 4.8, "hole_barrier_eV": 0.49, "interface_energy_J_per_m2": 0.39, "k_mesh": [4, 4, 1], "largest_force_eV_per_angstrom": 0.277, "relaxation_settled": true, "thickest_mixed_layer_angstrom": 0.0, "contact_atoms": 50, "contact_atoms_over_3.6_angstrom_from_the_semiconductors": 44, "structure_from_the_learned_potential": {"lattice_angstrom": [[0.0, 7.121, 0.0], [-7.553, 0.0, 0.0], [-1.151, -1.894, 41.407]], "species": ["Hf", "Hf", "Hf", "Hf", "Hf", "Pd", "Pd", "Pd", "Pd", "Pd", "H", "H", "H", "H", "H", "H", "H", "H", "H", "H", "H", "H", "C", "C", "C", "C", "C", "C", "C", "C", "C", "C", "C", "C", "C", "C", "C", "C", "C", "C", "C", "C", "C", "C", "C", "C", "C", "C", "C", "C", "C", "C", "C", "C", "C", "C", "C", "C", "C", "C", "C", "C", "C", "C", "C", "C", "C", "C", "C", "C", "C", "C", "C", "C", "C", "C", "C", "C", "C", "C", "C", "C", "C", "C", "C", "C", "C", "C", "C", "C", "C", "C", "C", "C", "C", "C", "C", "C", "C", "C", "C", "C", "C", "C", "C", "C", "C", "C", "C", "C", "C", "C", "C", "C", "C", "C", "C", "C", "C", "C", "C", "C", "C", "C", "C", "C", "C", "C", "C", "C", "C", "C", "C", "C", "C", "C", "C", "C", "C", "C", "C", "C", "C", "C", "C", "C", "C", "C", "C", "C", "C", "C", "C", "C", "C", "C", "C", "C", "C", "C", "C", "C", "C", "C", "C", "C", "C", "C", "C", "C", "C", "C", "C", "C", "C", "C", "C", "C", "C", "C", "C", "C", "C", "C", "C", "C", "C", "C", "C", "C", "C", "C", "C", "C", "C", "C", "C", "C", "C", "C", "C", "C", "C", "C", "C", "C", "C", "C", "C", "C", "C", "C", "C", "C", "H", "H", "H", "H", "H", "H", "H", "H", "H", "H", "H", "H", "Pd", "Pd", "Pd", "Pd", "Pd", "Hf", "Hf", "Hf", "Hf", "Hf", "Hf", "Hf", "Hf", "Hf", "Hf", "Pd", "Pd", "Pd", "Pd", "Pd", "Hf", "Hf", "Hf", "Hf", "Hf", "Hf", "Hf", "Hf", "Hf", "Hf", "Pd", "Pd", "Pd", "Pd", "Pd", "Hf", "Hf", "Hf", "Hf", "Hf"], "cartesian_positions_angstrom": [[-5.57, 6.226, -14.304], [-1.038, 4.802, -14.299], [-4.066, 3.377, -14.298], [-2.546, 0.524, -14.29], [-7.08, 1.956, -14.289], [-1.808, 2.67, -12.876], [-3.316, 5.505, -12.872], [-4.813, 1.238, -12.869], [-0.269, 6.934, -12.866], [-6.328, 4.104, -12.859], [-7.537, 6.8, -10.332], [-5.044, 6.792, -10.331], [-3.772, 4.763, -10.334], [-6.287, 4.76, -10.329], [-1.258, 4.765, -10.329], [-2.516, 3.242, -10.33], [-6.292, 1.212, -10.322], [-5.022, 3.243, -10.325], [-2.512, 6.797, -10.33], [-3.774, 1.204, -10.329], [-1.255, 1.22, -10.329], [-7.543, 3.243, -10.326], [-3.774, 5.356, -9.407], [-2.517, 6.21, -9.404], [-5.036, 6.21, -9.403], [-1.257, 5.356, -9.407], [-5.031, 2.652, -9.404], [-3.774, 1.799, -9.406], [-7.547, 6.208, -9.403], [-6.291, 5.357, -9.405], [-2.514, 2.651, -9.404], [-6.29, 1.803, -9.4], [-7.549, 2.653, -9.402], [-1.254, 1.804, -9.404], [-3.772, 4.446, -8.176], [-2.516, 0.003, -8.176], [-5.03, 3.564, -8.178], [-1.258, 4.443, -8.176], [-6.291, 0.887, -8.174], [-1.256, 0.888, -8.178], [-2.516, 3.564, -8.176], [-7.548, 0.004, -8.181], [-3.777, 0.884, -8.176], [-5.033, 0.005, -8.175], [-6.293, 4.446, -8.178], [0.002, 3.562, -8.174], [-3.774, 5.338, -6.918], [-1.256, 5.337, -6.916], [-3.775, 1.779, -6.918], [-7.55, 6.234, -6.918], [-2.517, 2.673, -6.918], [-1.258, 1.78, -6.917], [-2.515, 6.232, -6.916], [-6.293, 1.781, -6.916], [-5.034, 6.231, -6.92], [-5.035, 2.673, -6.917], [-6.29, 5.338, -6.914], [-7.552, 2.672, -6.916], [-6.292, 4.45, -5.659], [-7.55, 0.001, -5.662], [-1.258, 0.89, -5.662], [-3.779, 4.451, -5.659], [-2.517, 3.56, -5.664], [-3.772, 0.892, -5.66], [-5.034, 3.557, -5.66], [-5.033, 7.124, -5.664], [-7.55, 3.557, -5.66], [-1.255, 4.449, -5.663], [-6.293, 0.893, -5.66], [-2.517, 0.001, -5.662], [-3.776, 1.779, -4.404], [-5.034, 2.668, -4.407], [-3.777, 5.342, -4.405], [-2.519, 6.234, -4.406], [-7.552, 6.233, -4.408], [-6.293, 1.778, -4.402], [-6.295, 5.338, -4.402], [-2.518, 2.671, -4.405], [-1.259, 5.342, -4.408], [-1.258, 1.779, -4.405], [0.002, 2.669, -4.405], [-5.038, 6.232, -4.404], [0.0, 0.0, -3.147], [-1.259, 4.451, -3.147], [0.0, 3.561, -3.147], [-1.259, 0.89, -3.147], [-5.036, 0.0, -3.147], [-6.294, 4.451, -3.147], [-5.036, 3.561, -3.147], [-6.294, 0.89, -3.147], [-2.518, 0.0, -3.147], [-3.777, 4.451, -3.147], [-2.518, 3.561, -3.147], [-3.777, 0.89, -3.147], [-6.294, 1.78, -1.888], [0.0, 6.231, -1.888], [-6.294, 5.341, -1.888], [0.0, 2.67, -1.888], [-3.777, 1.78, -1.888], [-5.036, 6.231, -1.888], [-3.777, 5.341, -1.888], [-5.036, 2.67, -1.888], [-1.259, 1.78, -1.888], [-2.518, 6.231, -1.888], [-1.259, 5.341, -1.888], [-2.518, 2.67, -1.888], [-5.036, 3.561, -0.629], [-6.294, 0.89, -0.629], [-5.036, 0.0, -0.629], [-6.294, 4.451, -0.629], [-2.518, 3.561, -0.629], [-3.777, 0.89, -0.629], [-2.518, 0.0, -0.629], [-3.777, 4.451, -0.629], [0.0, 3.561, -0.629], [-1.259, 0.89, -0.629], [0.0, 0.0, -0.629], [-1.259, 4.451, -0.629], [-3.777, 5.341, 0.629], [-5.036, 2.67, 0.629], [-3.777, 1.78, 0.629], [-5.036, 6.231, 0.629], [-1.259, 5.341, 0.629], [-2.518, 2.67, 0.629], [-1.259, 1.78, 0.629], [-2.518, 6.231, 0.629], [-6.294, 5.341, 0.629], [-7.553, 2.67, 0.629], [-6.294, 1.78, 0.629], [-7.553, 6.231, 0.629], [-2.518, 0.0, 1.888], [-3.777, 4.451, 1.888], [-2.518, 3.561, 1.888], [-3.777, 0.89, 1.888], [0.0, 0.0, 1.888], [-1.259, 4.451, 1.888], [0.0, 3.561, 1.888], [-1.259, 0.89, 1.888], [-5.036, 0.0, 1.888], [-6.294, 4.451, 1.888], [-5.036, 3.561, 1.888], [-6.294, 0.89, 1.888], [-1.259, 1.78, 3.147], [-2.518, 6.231, 3.147], [-1.259, 5.341, 3.147], [-2.518, 2.67, 3.147], [-6.294, 1.78, 3.147], [-7.553, 6.231, 3.147], [-6.294, 5.341, 3.147], [-7.553, 2.67, 3.147], [-3.777, 1.78, 3.147], [-5.036, 6.231, 3.147], [-3.777, 5.341, 3.147], [-5.036, 2.67, 3.147], [-7.552, -0.001, 4.406], [-5.035, 0.0, 4.406], [-6.294, 0.892, 4.405], [-3.776, 4.452, 4.406], [-2.518, -0.0, 4.404], [-2.517, 3.559, 4.405], [-1.257, 4.452, 4.405], [-7.552, 3.56, 4.403], [-1.258, 0.889, 4.405], [-3.777, 0.891, 4.406], [-6.293, 4.451, 4.404], [-5.034, 3.559, 4.404], [-6.292, 1.781, 5.664], [-5.035, 6.232, 5.661], [-0.001, 6.233, 5.664], [-3.776, 5.342, 5.662], [-2.516, 6.232, 5.661], [-1.256, 1.779, 5.661], [-2.515, 2.67, 5.661], [-7.552, 2.672, 5.66], [-1.258, 5.339, 5.664], [-3.776, 1.781, 5.662], [-6.294, 5.34, 5.661], [-5.034, 2.672, 5.66], [-2.513, 7.123, 6.914], [-7.554, 3.558, 6.92], [-6.292, 0.894, 6.919], [-2.516, 3.558, 6.919], [-7.547, 7.121, 6.921], [-5.033, 7.121, 6.916], [-1.252, 0.893, 6.918], [-5.036, 3.558, 6.917], [-3.773, 0.891, 6.916], [-3.777, 4.448, 6.915], [-6.294, 4.448, 6.914], [-1.259, 4.452, 6.919], [-1.255, 1.784, 8.179], [-6.293, 1.784, 8.18], [-3.778, 1.78, 8.178], [-5.033, 2.665, 8.178], [-7.551, 2.667, 8.181], [-2.519, 2.662, 8.18], [-2.515, 6.23, 8.174], [-7.551, 6.226, 8.178], [-6.294, 5.339, 8.175], [-1.257, 5.344, 8.177], [-3.775, 5.343, 8.175], [-5.035, 6.227, 8.177], [-1.259, 0.87, 9.404], [-6.289, 0.871, 9.409], [-5.033, 3.581, 9.404], [-3.776, 0.868, 9.406], [-7.548, 3.582, 9.407], [-2.517, 3.579, 9.406], [-7.55, 0.021, 9.407], [-6.289, 4.43, 9.408], [-2.517, 0.019, 9.403], [-1.257, 4.431, 9.408], [-3.775, 4.431, 9.406], [-5.032, 0.017, 9.405], [-7.557, 2.988, 10.33], [-1.257, 1.466, 10.324], [-3.775, 1.454, 10.333], [-5.03, 2.986, 10.325], [-6.3, 1.468, 10.332], [-2.507, 6.546, 10.326], [-1.249, 5.016, 10.335], [-6.282, 5.02, 10.336], [-7.536, 6.541, 10.328], [-5.029, 6.544, 10.326], [-2.531, 2.982, 10.332], [-3.768, 5.026, 10.331], [-3.692, 5.744, 12.853], [-2.198, 2.913, 12.858], [-5.204, 1.488, 12.862], [-6.707, 4.341, 12.867], [-0.659, 0.054, 12.87], [-2.936, 0.766, 14.279], [-7.471, 2.196, 14.28], [-1.426, 5.039, 14.288], [-5.95, 6.466, 14.287], [-4.447, 3.617, 14.292], [-0.67, 0.06, 16.32], [-6.714, 4.329, 16.324], [-5.201, 1.48, 16.325], [-3.689, 5.756, 16.331], [-2.181, 2.905, 16.326], [-2.933, 0.773, 18.009], [-1.421, 5.048, 18.001], [-7.471, 2.196, 18.004], [-5.969, 6.469, 18.002], [-4.454, 3.619, 18.001], [-0.671, 0.056, 19.705], [-6.714, 4.329, 19.703], [-5.204, 1.479, 19.702], [-3.694, 5.752, 19.702], [-2.182, 2.907, 19.701], [-2.94, 0.771, 21.692], [-1.429, 5.041, 21.695], [-7.47, 2.196, 21.695], [-5.96, 6.468, 21.695], [-4.45, 3.619, 21.693], [-5.201, 1.485, 23.398], [-3.698, 5.759, 23.394], [-2.195, 2.907, 23.399], [-0.683, 0.06, 23.39], [-6.716, 4.336, 23.4], [-2.942, 0.766, 25.079], [-1.432, 5.044, 25.073], [-7.477, 2.192, 25.068], [-5.964, 6.469, 25.074], [-4.451, 3.619, 25.074]]}, "structure_relaxed_in_r2scan": {"lattice_angstrom": [[0.0, 7.121, 0.0], [-7.553, 0.0, 0.0], [-1.141, -1.891, 41.539]], "species": ["Hf", "Hf", "Hf", "Hf", "Hf", "Pd", "Pd", "Pd", "Pd", "Pd", "H", "H", "H", "H", "H", "H", "H", "H", "H", "H", "H", "H", "C", "C", "C", "C", "C", "C", "C", "C", "C", "C", "C", "C", "C", "C", "C", "C", "C", "C", "C", "C", "C", "C", "C", "C", "C", "C", "C", "C", "C", "C", "C", "C", "C", "C", "C", "C", "C", "C", "C", "C", "C", "C", "C", "C", "C", "C", "C", "C", "C", "C", "C", "C", "C", "C", "C", "C", "C", "C", "C", "C", "C", "C", "C", "C", "C", "C", "C", "C", "C", "C", "C", "C", "C", "C", "C", "C", "C", "C", "C", "C", "C", "C", "C", "C", "C", "C", "C", "C", "C", "C", "C", "C", "C", "C", "C", "C", "C", "C", "C", "C", "C", "C", "C", "C", "C", "C", "C", "C", "C", "C", "C", "C", "C", "C", "C", "C", "C", "C", "C", "C", "C", "C", "C", "C", "C", "C", "C", "C", "C", "C", "C", "C", "C", "C", "C", "C", "C", "C", "C", "C", "C", "C", "C", "C", "C", "C", "C", "C", "C", "C", "C", "C", "C", "C", "C", "C", "C", "C", "C", "C", "C", "C", "C", "C", "C", "C", "C", "C", "C", "C", "C", "C", "C", "C", "C", "C", "C", "C", "C", "C", "C", "C", "C", "C", "C", "C", "C", "C", "C", "C", "C", "C", "H", "H", "H", "H", "H", "H", "H", "H", "H", "H", "H", "H", "Pd", "Pd", "Pd", "Pd", "Pd", "Hf", "Hf", "Hf", "Hf", "Hf", "Hf", "Hf", "Hf", "Hf", "Hf", "Pd", "Pd", "Pd", "Pd", "Pd", "Hf", "Hf", "Hf", "Hf", "Hf", "Hf", "Hf", "Hf", "Hf", "Hf", "Pd", "Pd", "Pd", "Pd", "Pd", "Hf", "Hf", "Hf", "Hf", "Hf"], "cartesian_positions_angstrom": [[-5.578, 6.225, -14.372], [-1.045, 4.803, -14.372], [-4.069, 3.376, -14.373], [-2.557, 0.529, -14.372], [-7.087, 1.954, -14.37], [-1.802, 2.67, -12.905], [-3.314, 5.51, -12.905], [-4.821, 1.235, -12.899], [-0.289, 6.942, -12.898], [-6.333, 4.089, -12.895], [-7.564, 6.797, -10.341], [-5.034, 6.805, -10.337], [-3.773, 4.773, -10.344], [-6.296, 4.777, -10.349], [-1.258, 4.764, -10.336], [-2.516, 3.252, -10.335], [-6.291, 1.212, -10.343], [-5.035, 3.242, -10.335], [-2.515, 6.804, -10.337], [-3.779, 1.214, -10.338], [-1.258, 1.201, -10.332], [-7.562, 3.236, -10.346], [-3.772, 5.36, -9.417], [-2.514, 6.212, -9.417], [-5.032, 6.213, -9.417], [-1.259, 5.355, -9.418], [-5.033, 2.656, -9.412], [-3.774, 1.804, -9.414], [-7.556, 6.208, -9.413], [-6.294, 5.36, -9.42], [-2.515, 2.657, -9.414], [-6.292, 1.798, -9.417], [-7.554, 2.651, -9.42], [-1.26, 1.797, -9.413], [-3.776, 4.451, -8.187], [-2.517, 0.004, -8.19], [-5.034, 3.568, -8.184], [-1.26, 4.447, -8.188], [-6.294, 0.887, -8.188], [-1.258, 0.884, -8.186], [-2.519, 3.568, -8.187], [-7.553, 0.003, -8.187], [-3.777, 0.888, -8.187], [-5.036, 0.001, -8.184], [-6.293, 4.45, -8.188], [0.0, 3.565, -8.189], [-3.778, 5.341, -6.922], [-1.259, 5.34, -6.927], [-3.778, 1.784, -6.924], [-7.555, 6.232, -6.923], [-2.519, 2.673, -6.926], [-1.26, 1.783, -6.929], [-2.519, 6.231, -6.927], [-6.292, 1.778, -6.924], [-5.038, 6.232, -6.919], [-5.037, 2.675, -6.923], [-6.298, 5.34, -6.924], [-7.551, 2.67, -6.924], [-6.293, 4.45, -5.666], [-7.547, 0.003, -5.667], [-1.255, 0.892, -5.667], [-3.78, 4.448, -5.668], [-2.52, 3.561, -5.664], [-3.78, 0.895, -5.665], [-5.038, 3.558, -5.66], [-5.036, 7.124, -5.663], [-7.549, 3.557, -5.663], [-1.257, 4.446, -5.667], [-6.291, 0.893, -5.662], [-2.519, 0.005, -5.669], [-3.782, 1.786, -4.403], [-5.041, 2.672, -4.402], [-3.784, 5.339, -4.407], [-2.52, 6.228, -4.41], [-7.552, 6.231, -4.406], [-6.294, 1.781, -4.405], [-6.292, 5.341, -4.408], [-2.52, 2.669, -4.406], [-1.258, 5.339, -4.407], [-1.26, 1.782, -4.405], [0.001, 2.667, -4.402], [-5.038, 6.236, -4.406], [0.0, 0.0, -3.147], [-1.259, 4.451, -3.147], [0.0, 3.561, -3.147], [-1.259, 0.89, -3.147], [-5.036, 0.0, -3.147], [-6.294, 4.451, -3.147], [-5.036, 3.561, -3.147], [-6.294, 0.89, -3.147], [-2.518, 0.0, -3.147], [-3.777, 4.451, -3.147], [-2.518, 3.561, -3.147], [-3.777, 0.89, -3.147], [-6.294, 1.78, -1.888], [0.0, 6.231, -1.888], [-6.294, 5.341, -1.888], [0.0, 2.67, -1.888], [-3.777, 1.78, -1.888], [-5.036, 6.231, -1.888], [-3.777, 5.341, -1.888], [-5.036, 2.67, -1.888], [-1.259, 1.78, -1.888], [-2.518, 6.231, -1.888], [-1.259, 5.341, -1.888], [-2.518, 2.67, -1.888], [-5.036, 3.561, -0.629], [-6.294, 0.89, -0.629], [-5.036, 0.0, -0.629], [-6.294, 4.451, -0.629], [-2.518, 3.561, -0.629], [-3.777, 0.89, -0.629], [-2.518, 0.0, -0.629], [-3.777, 4.451, -0.629], [0.0, 3.561, -0.629], [-1.259, 0.89, -0.629], [0.0, 0.0, -0.629], [-1.259, 4.451, -0.629], [-3.777, 5.341, 0.629], [-5.036, 2.67, 0.629], [-3.777, 1.78, 0.629], [-5.036, 6.231, 0.629], [-1.259, 5.341, 0.629], [-2.518, 2.67, 0.629], [-1.259, 1.78, 0.629], [-2.518, 6.231, 0.629], [-6.294, 5.341, 0.629], [-7.553, 2.67, 0.629], [-6.294, 1.78, 0.629], [-7.553, 6.231, 0.629], [-2.518, 0.0, 1.888], [-3.777, 4.451, 1.888], [-2.518, 3.561, 1.888], [-3.777, 0.89, 1.888], [0.0, 0.0, 1.888], [-1.259, 4.451, 1.888], [0.0, 3.561, 1.888], [-1.259, 0.89, 1.888], [-5.036, 0.0, 1.888], [-6.294, 4.451, 1.888], [-5.036, 3.561, 1.888], [-6.294, 0.89, 1.888], [-1.259, 1.78, 3.147], [-2.518, 6.231, 3.147], [-1.259, 5.341, 3.147], [-2.518, 2.67, 3.147], [-6.294, 1.78, 3.147], [-7.553, 6.231, 3.147], [-6.294, 5.341, 3.147], [-7.553, 2.67, 3.147], [-3.777, 1.78, 3.147], [-5.036, 6.231, 3.147], [-3.777, 5.341, 3.147], [-5.036, 2.67, 3.147], [-7.551, -0.003, 4.409], [-5.036, 0.002, 4.405], [-6.295, 0.892, 4.406], [-3.778, 4.446, 4.402], [-2.518, 0.003, 4.407], [-2.517, 3.563, 4.404], [-1.259, 4.45, 4.404], [-7.554, 3.562, 4.406], [-1.256, 0.89, 4.406], [-3.777, 0.892, 4.405], [-6.294, 4.448, 4.404], [-5.038, 3.56, 4.404], [-6.295, 1.781, 5.665], [-5.044, 6.229, 5.663], [-0.003, 6.229, 5.67], [-3.782, 5.34, 5.661], [-2.521, 6.229, 5.665], [-1.256, 1.78, 5.667], [-2.516, 2.669, 5.661], [-7.552, 2.672, 5.666], [-1.262, 5.339, 5.665], [-3.777, 1.783, 5.663], [-6.3, 5.337, 5.663], [-5.037, 2.669, 5.662], [-2.516, 7.124, 6.923], [-7.554, 3.558, 6.927], [-6.298, 0.892, 6.924], [-2.514, 3.559, 6.922], [-7.554, 7.119, 6.927], [-5.037, 7.124, 6.919], [-1.256, 0.892, 6.927], [-5.038, 3.558, 6.921], [-3.777, 0.892, 6.921], [-3.776, 4.447, 6.921], [-6.296, 4.451, 6.925], [-1.257, 4.453, 6.927], [-1.264, 1.787, 8.187], [-6.3, 1.786, 8.185], [-3.781, 1.785, 8.182], [-5.04, 2.664, 8.182], [-7.558, 2.666, 8.189], [-2.522, 2.665, 8.184], [-2.519, 6.232, 8.188], [-7.553, 6.23, 8.193], [-6.295, 5.345, 8.188], [-1.26, 5.347, 8.19], [-3.778, 5.344, 8.184], [-5.037, 6.231, 8.181], [-1.26, 0.875, 9.415], [-6.296, 0.876, 9.414], [-5.034, 3.574, 9.413], [-3.78, 0.875, 9.411], [-7.556, 3.576, 9.418], [-2.518, 3.575, 9.41], [-7.553, 0.023, 9.418], [-6.295, 4.43, 9.414], [-2.519, 0.022, 9.42], [-1.261, 4.429, 9.413], [-3.775, 4.428, 9.411], [-5.039, 0.018, 9.413], [-7.557, 2.986, 10.339], [-1.271, 1.462, 10.339], [-3.78, 1.461, 10.336], [-5.036, 2.989, 10.338], [-6.293, 1.457, 10.344], [-2.517, 6.555, 10.345], [-1.259, 5.024, 10.329], [-6.3, 5.024, 10.337], [-7.557, 6.557, 10.342], [-5.044, 6.551, 10.335], [-2.514, 2.99, 10.341], [-3.772, 5.016, 10.339], [-3.694, 5.758, 12.842], [-2.186, 2.904, 12.848], [-5.207, 1.493, 12.847], [-6.716, 4.339, 12.854], [-0.673, 0.057, 12.854], [-2.941, 0.773, 14.317], [-7.472, 2.198, 14.319], [-1.431, 5.045, 14.319], [-5.959, 6.472, 14.319], [-4.45, 3.624, 14.317], [-0.674, 0.062, 16.332], [-6.717, 4.335, 16.332], [-5.205, 1.487, 16.335], [-3.695, 5.759, 16.336], [-2.184, 2.91, 16.333], [-2.94, 0.775, 18.063], [-1.429, 5.048, 18.059], [-7.472, 2.198, 18.058], [-5.964, 6.471, 18.06], [-4.452, 3.622, 18.061], [-0.675, 0.062, 19.744], [-6.718, 4.334, 19.744], [-5.208, 1.486, 19.743], [-3.697, 5.759, 19.743], [-2.185, 2.911, 19.743], [-2.941, 0.774, 21.737], [-1.431, 5.046, 21.738], [-7.473, 2.199, 21.739], [-5.962, 6.472, 21.738], [-4.452, 3.623, 21.738], [-5.205, 1.486, 23.422], [-3.698, 5.76, 23.422], [-2.188, 2.91, 23.422], [-0.677, 0.062, 23.418], [-6.718, 4.335, 23.421], [-2.942, 0.774, 25.151], [-1.432, 5.047, 25.15], [-7.474, 2.198, 25.147], [-5.964, 6.471, 25.148], [-4.452, 3.623, 25.151]]}}], "notes_on_the_results": {"notes": ["at hole barriers under 0.59 eV the Fermi level is inside r²SCAN's own valence band, whose holes may hold the barrier up", "the search could add or remove atoms at the chemical potentials given, as if from a reservoir, and the interface energy includes what that gained; had the two crystals been their only source, with pure elements left over, the same cells would give 0.96 J/m², or less if those elements reacted in turn"]}, "run_times": ["structure search with the learned potential PET-MAD (266 atoms): 2,088 s on 16 vCPUs (AMD EPYC).", "r²SCAN relaxation in our DFT code (266 atoms): 620 s on 16 vCPUs (AMD EPYC).", "r²SCAN single point in our DFT code (266 atoms): 1,416 s on 16 vCPUs (AMD EPYC)."]}